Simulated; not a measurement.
{"material": "amorphous Zr₄₈La₂₆Si₁₄Ti₁₂ oxide", "nominal_atomic_percent": {"La": 9.06, "O": 65.16, "Si": 4.88, "Ti": 4.18, "Zr": 16.72}, "how_its_cells_were_made": "The learned potential PET-MAD-S 1.6 cooled 6 melts of about 100 atoms (starting temperature 3900 to 4300 K) at 85 to 95 K/ps, with its pressure corrected to DFT's, to 45% of their starting temperature, and then to 300 K in a few ps. VASP, in r²SCAN+rVV10 without spin, then relaxed each glass's atoms and volume at 0 K. Springs kept the hot anions from pairing. So fast a quench leaves more disorder than a real glass has, and the composition may really crystallise or unmix.", "cell": "Number 6 of 6. One cell's values scatter about the glass's.", "atoms_in_the_cell": {"La": 8, "O": 64, "Si": 5, "Ti": 4, "Zr": 17}, "structure": {"method": "A learned potential's quench, last relaxed in r²SCAN+rVV10 by our DFT code.", "cubic_cell_side_angstrom": 11.065, "positions_angstrom": {"La": [[3.62, 10.15, 1.05], [4.03, 5.47, 7.51], [9.61, 2.15, 0.58], [6.97, 4.8, 9.91], [8.98, 10.35, 3.87], [1.6, 4.51, 2.73], [0.45, 8.19, 1.78], [1.48, 0.76, 5.25]], "O": [[2.17, 4.3, 0.55], [0.25, 2.39, 9.88], [0.52, 6.1, 6.14], [6.65, 0.33, 4.32], [8.57, 2.8, 9.29], [10.75, 10.47, 2.39], [6.77, 1.33, 7.86], [4.41, 3.49, 6.28], [11.05, 2.56, 5.71], [0.98, 1.24, 7.66], [6.92, 3.86, 4.36], [7.73, 9.44, 0.57], [9.96, 4.3, 4.01], [7.98, 3.41, 1.91], [5.14, 10.59, 6.87], [4.06, 9.33, 3.29], [9.08, 7.31, 1.17], [5.63, 0.06, 0.87], [9.02, 1.79, 4.12], [0.73, 6.38, 9.45], [8.95, 6.31, 9.31], [2.62, 9.74, 6.02], [5.01, 8.0, 0.8], [2.36, 6.96, 2.68], [0.13, 8.2, 4.51], [0.33, 2.01, 2.09], [10.77, 8.64, 10.45], [6.83, 7.32, 10.38], [4.04, 1.19, 5.28], [4.74, 8.9, 9.42], [4.01, 4.79, 3.58], [5.26, 4.12, 0.69], [1.07, 0.08, 0.35], [2.55, 4.12, 9.03], [8.36, 6.56, 3.71], [1.89, 10.0, 9.12], [3.49, 0.74, 8.37], [8.35, 8.75, 5.74], [2.21, 8.24, 0.11], [3.19, 1.57, 10.85], [5.75, 6.69, 3.08], [7.2, 5.67, 1.32], [9.27, 0.65, 8.13], [2.54, 7.82, 7.98], [6.3, 6.17, 5.6], [5.43, 8.47, 5.28], [2.29, 2.86, 4.24], [6.61, 4.72, 7.65], [8.93, 5.98, 6.33], [4.73, 6.18, 9.65], [10.89, 6.15, 2.74], [7.75, 0.66, 10.36], [8.0, 0.67, 1.84], [10.82, 4.31, 8.23], [10.9, 8.28, 7.54], [5.19, 2.55, 3.03], [10.3, 4.46, 0.57], [3.1, 6.84, 5.54], [2.16, 0.12, 2.78], [8.79, 3.28, 6.32], [7.21, 8.87, 3.28], [10.39, 10.75, 5.71], [8.34, 9.28, 8.72], [5.05, 3.12, 9.0]], "Si": [[5.21, 7.61, 10.28], [7.18, 10.96, 0.63], [7.98, 1.33, 8.89], [0.85, 0.48, 1.92], [9.68, 3.01, 4.97]], "Ti": [[7.41, 4.8, 6.08], [1.34, 8.23, 9.64], [7.03, 7.69, 4.82], [4.02, 3.01, 4.5]], "Zr": [[10.18, 6.45, 4.67], [3.63, 9.73, 7.92], [9.48, 9.7, 7.16], [4.9, 1.72, 7.38], [8.8, 8.13, 10.22], [1.54, 7.97, 6.12], [4.98, 10.41, 4.83], [3.81, 3.4, 10.56], [10.43, 2.41, 7.74], [5.82, 4.63, 2.56], [9.1, 5.29, 2.02], [1.73, 0.92, 9.59], [10.33, 6.19, 7.86], [6.96, 7.71, 1.65], [3.93, 7.31, 3.76], [0.83, 4.46, 10.08], [7.13, 2.01, 3.29]]}}, "density": {"method": "The volume that VASP's r²SCAN+rVV10 gave after the learned potential's quench.", "known_error": "It was 4% from the measured density (root mean square) in 45 oxide glasses and dense films.", "g_per_cm3": 4.93}, "thermal_conductivity": {"method": "Calculated by the harmonic theory of Allen and Feldman, in r²SCAN+rVV10 without spin, by our plane-wave PAW DFT code. That relaxed the cell's atoms again at its volume, to 0.003 eV/Å, and found its force constants by perturbation theory, at 500 eV and Γ. They were interpolated to 4×4×4 wavevectors, with the long-ranged forces of the Born charges. A mode's diffusivity sums its couplings to the others by the heat flux, and we gave that sum's delta function a Gaussian's standard deviation of 1.1 meV, which is four spacings of the lower half of the modes. The modes have Bose–Einstein statistics, and the structure is frozen at every temperature. Anharmonicity, the long free paths of sound waves, any electrons' heat and a film's interfaces are left out.", "known_error": "It usually reads low, and it failed its check on films. For about 55 bulk oxide glasses at room temperature, it gave a median 0.8 of the measured value, and 0.65 to 1.1 for eight in ten. About a quarter of those were measured as diffusivities, which we multiplied by our own heat capacities. For 19 oxide and nitride films the median was 0.8 too, but that range was 0.5 to 1.6, and it predicted the changes between one laboratory's films no better than assuming none. In–Zn and In–Ga–Zn oxides read 0.45 to 0.75, and no oxide of Hf or Zr could be checked. Other temperatures are nearly unchecked, and the cold values can be much lower still, as Si₃N₄'s was at 100 K.", "at_300_k_w_per_m_k": 0.809, "along_x_y_and_z_at_300_k_w_per_m_k": [0.764, 0.852, 0.811], "by_temperature_w_per_m_k": {"100 K": 0.421, "150 K": 0.575, "200 K": 0.682, "250 K": 0.757, "300 K": 0.809, "400 K": 0.873, "500 K": 0.909, "600 K": 0.931}}, "dielectric_response": {"method": "Perturbation theory in r²SCAN+rVV10 by our DFT code, on a shifted 2×2×2 mesh, with the ions' part from the harmonic modes at Γ. One soft mode can dominate that part in a cell.", "known_error": "These weren't themselves checked against measurements. In 356 oxide cells both constants were a median 2% above those of a method in VASP, whose static constant erred by about 25% against measured oxides. That one was 1.6 to 1.8 times too high for five of nine films with much La or Zr, and only 0.4 to 0.6 of the four highest measured constants, those of Nb₂O₅, SrTa₂O₆, LaLuO₃ and a bismuth borate.", "electronic_dielectric_constant": 4.1, "static_dielectric_constant": 21.4, "mean_born_charges_e": {"La": 4.29, "O": -2.43, "Si": 3.49, "Ti": 4.75, "Zr": 4.97}}, "run_times": ["r²SCAN+rVV10 relaxation, perturbation theory with a field and Allen–Feldman sums in our DFT code (98 atoms): 560 s on 16 vCPUs (AMD EPYC)."]}